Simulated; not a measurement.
{"formula": "Sr2YAsO6", "space_group": "R-3", "property": "Bader charges", "method": {"name": "r²SCAN, with Bader's analysis of the density", "program": "our DFT code", "known_error": "In our tests on over 100 crystals, our DFT code's and VASP's mean charges of an element differed by 0.01 e in the median, and by about 0.3 e at most, in perchlorates, where our DFT code's match a calculation with all the electrons."}, "notes": ["A Bader charge is not an oxidation state: in a salt it's usually smaller, and in an alloy it also counts how the atoms share the space.", "Our own script averages the atoms' charges, and gives any maximum of the density on a bond between two like atoms of a non-metal or metalloid to those atoms.", "The remaining notes are on the crystal's structure and ground state.", "The gap in r²SCAN is typically 20 to 30% too narrow, by our tests."], "structure": {"cell": {"a": 5.697, "c": 13.804}, "sites": [["Sr", "6c", 0, 0, 0.2516], ["Y", "3a", 0, 0, 0], ["As", "3b", 0, 0, 0.5], ["O", "18f", 0.0321, 0.4723, 0.2434]], "relaxed_in": "r²SCAN", "starting_structure": "a calculated one from the Alexandria database"}, "values": {"mean_charges_e": {"Sr": 1.62, "Y": 2.19, "As": 2.89, "O": -1.39}, "mean_basin_volumes_Å3": {"Sr": 16.3, "Y": 11.6, "As": 5.8, "O": 13.2}}, "ground_state": {"method": "r²SCAN", "program": "our DFT code", "energy_above_hull_meV_per_atom": 60, "magnetic_order": "none"}, "run_times": {"this_property": ["Our DFT code, r²SCAN single point with Bader charges (10 atoms, 7×7×7 k-mesh): 17 s on 4 vCPUs (AMD EPYC)."]}}